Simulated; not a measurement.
{"formula": "Co3Cr(PO4)4", "space_group": "Pm", "property": "band gap", "method": {"name": "HSE06, without phonons or spin–orbit coupling", "program": "dft", "known_error": "In our tests on 44 magnetic insulators of 3d metals, HSE06 missed the measured gap, mostly an edge of absorption, by 0.7 eV on average, and was usually too wide."}, "notes": ["The least direct gap is taken within one spin.", "Coordinates of k are in the reciprocal axes of the conventional cell.", "The remaining notes are on the crystal's structure and ground state.", "r²SCAN+U can choose the wrong magnetic order, or give one to a crystal that really has none."], "values": {"band_gap_eV": 2.38, "gap_type": "indirect", "valence_top_at": "zone-boundary point k = (0, 0, 0.5)", "conduction_bottom_at": "zone-boundary point k = (0.5, 0, 0)", "least_direct_gap_eV": 2.43, "least_direct_gap_at": "zone-boundary point k = (0.5, 0, 0)", "sizes_of_the_largest_moments_within_atomic_spheres_μB": {"Co": 3.07, "Cr": 2.41, "O": 0.15}}, "structure": {"cell": {"a": 4.772, "b": 5.754, "c": 9.63, "beta": 91.12}, "sites": [["Co", "1a", 0, 0, 0], ["Co", "1a", 0.3963, 0, 0.4996], ["Co", "1b", 0.4963, 0.5, 0.9629], ["Cr", "1b", 0.8921, 0.5, 0.461], ["P", "1a", 0.5558, 0, 0.8234], ["P", "1a", 0.8377, 0, 0.3204], ["P", "1b", 0.0683, 0.5, 0.1411], ["P", "1b", 0.3292, 0.5, 0.6405], ["O", "1a", 0.1531, 0, 0.3491], ["O", "1a", 0.2425, 0, 0.8511], ["O", "1a", 0.5938, 0, 0.6658], ["O", "1a", 0.7885, 0, 0.1639], ["O", "1b", 0.1203, 0.5, 0.2966], ["O", "1b", 0.2815, 0.5, 0.7967], ["O", "1b", 0.6395, 0.5, 0.6147], ["O", "1b", 0.7526, 0.5, 0.1104], ["O", "2c", 0.2162, 0.2912, 0.0697], ["O", "2c", 0.1696, 0.294, 0.5674], ["O", "2c", 0.7107, 0.2086, 0.8919], ["O", "2c", 0.6906, 0.2096, 0.3918]], "relaxed_in": "r²SCAN+U (U = 2.3 eV on Co and 1 eV on Cr)", "starting_structure": "a calculated one from the Materials Project"}, "ground_state": {"method": "r²SCAN+U", "program": "dft", "energy_above_hull_meV_per_atom": 46, "band_gap_eV": 0.97, "magnetic_order": "ferrimagnetic", "kind_of_order_is_decided_in_this_method": false}, "notes_on_the_results": {"notes": ["Both edges belong to the minority spin."]}, "run_times": {"this_property": ["HSE06 single point with band energies (24 atoms, 30 k-points, bands at 8 k-points, spin-polarised): 2.4 min on 16 vCPUs (AMD EPYC)."]}}